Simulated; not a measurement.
{"formula": "Ba2HgS5", "space_group": "Pnma", "property": "the band gap as a Kohn–Sham gap plus an explicit derivative discontinuity", "method": {"name": "the GLLB-SC potential, starting from the crystal as relaxed in r²SCAN+rVV10", "program": "GPAW 26.7.0", "run_in": "GLLB-SC", "in_general": "Kuisma and colleagues' potential (2010) models exact exchange, and jumps when an electron is added. It runs self-consistently on the ground state's structure, in any antiferromagnetic order, without spin–orbit coupling. Against measured gaps (Tran and Blaha's list, 2017), at measured cells, ours err by 0.35 eV without bias for 29 common s–p semiconductors. They average 0.8 eV too high for 19 wide-gap insulators, and 0.9 too low for four copper(I) compounds. GPAW gives the levels and the discontinuity, and our own scripts find the band edges. Any check in JDFTx uses pseudopotentials from an atomic solver of our own, since it can't read GPAW's files."}, "structure": {"cell": {"a": 12.203, "b": 8.611, "c": 8.334}, "sites": [["Ba", "8d", 0.1878, 0.0067, 0.1431], ["Hg", "4c", 0.4915, 0.25, 0.9845], ["S", "4c", 0.1771, 0.25, 0.4448], ["S", "4c", 0.3056, 0.25, 0.9097], ["S", "4c", 0.4725, 0.25, 0.4296], ["S", "8d", 0.068, 0.5499, 0.8024]], "relaxed_in": "r²SCAN+rVV10", "starting_structure": "a measured one from the Crystallography Open Database"}, "values": {"band_gap_in_GLLB-SC_in_eV": 3.08, "excess_of_the_least_direct_gap_over_the_band_gap_in_GLLB-SC_in_eV": 0}, "notes_on_the_results": {"notes": ["Band gap in GLLB-SC, by GPAW, on the structure that r²SCAN+rVV10 gave: 3.08 eV, direct, at a point near k = (0, 0, 0.42). Here k is in the reciprocal axes of the conventional cell.", "The Kohn–Sham levels lie 2.13 eV apart, and the derivative discontinuity raises the empty ones by 0.95 eV.", "Band gap in r²SCAN+rVV10 itself, by our DFT code in the ground state: 1.90 eV, direct, at a point near k = (0, 0, 0.42)."]}, "run_times": {"this_calculation": ["GPAW, GLLB-SC ground state and band-edge search (32 atoms, 18 k-points): 50 min on 16 vCPUs (AMD EPYC)."]}}